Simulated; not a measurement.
{"formula": "Hf3Si2", "space_group": "P4/mbm", "property": "relaxed structure and ground state", "method": {"name": "r²SCAN+rVV10", "program": "dft", "spin_orbit_shift_from": {"band gap": "r²SCAN+rVV10+SOC", "formation energy": "r²SCAN+rVV10+SOC"}, "in_general": "The crystal is relaxed with density functional theory in a plane-wave PAW code, using r²SCAN+rVV10, with spin. That is r²SCAN, a meta-GGA functional, with the nonlocal rVV10 term for dispersion forces. DFT starts from a learned potential's guess (PET-MAD or PET-OMat) where that lies near the starting structure, and from the starting structure too where the guess goes far. A few collinear magnetic orders are tried wherever a moment survives, and the relaxation keeps the starting symmetry unless such an order lowers it. All this is at 0 K, for perfectly ordered crystals, without zero-point energy, spin–orbit coupling or a Hubbard U.", "caveats": ["In tests, the formation energies of hafnium's oxides and nitrides differed by up to 0.07 eV per atom between programs that used the same functional."]}, "values": {"volume_Å3_per_atom": 17.79, "density_g_per_cm3": 11.04, "formation_energy_eV_per_atom": -0.864, "cohesive_energy_eV_per_atom": 6.8, "band_gap_eV": 0.0, "formation_energy_with_spin_orbit_eV_per_atom": -0.867, "band_gap_with_spin_orbit_eV": 0.0, "magnetic_order": "none"}, "structure": {"cell": {"a": 6.988, "c": 3.643}, "sites": [["Hf", "2a", 0, 0, 0], ["Hf", "4h", 0.1733, 0.6733, 0.5], ["Si", "4g", 0.3764, 0.8764, 0]], "relaxed_in": "r²SCAN+rVV10", "starting_structure": "a calculated one from the Materials Project", "before_relaxation": {"space_group": "P4/mbm", "cell": {"a": 6.99, "c": 3.663}, "sites": [["Hf", "2a", 0, 0, 0], ["Hf", "4h", 0.1732, 0.6732, 0.5], ["Si", "4g", 0.3764, 0.8764, 0]]}}, "notes_on_the_results": {"notes": ["Relaxed Hf₃Si₂: space group P4/mbm, 10 atoms in the primitive cell, 17.79 Å³ per atom, 11.04 g/cm³", "Neighbours: Hf1 has 4 Si at 2.77 Å and 10 Hf (8 at 3.16 and 2 at 3.64 Å). Hf2 has 6 Si (2 at 2.71 and 4 at 2.78 Å) and 11 Hf at 3.16 to 3.65 Å. Si has 1 Si at 2.44 Å and 8 Hf (2 at 2.71, 2 at 2.77 and 4 at 2.78 Å).", "Formation energy: −0.864 eV per atom, from hcp Hf (space group P6_3/mmc) and Si (space group Fd-3m).", "Cohesive energy: 6.80 eV per atom, from free atoms. The elements' own are Hf 6.69, Si 4.82. The calculated values leave out spin–orbit coupling, which lowers the cohesive energy of this crystal by 0.21 eV per atom, to 6.59. That estimate combines the change in its formation energy with those in the elements' own cohesive energies.", "Magnetism: no moments. No lower state came from starting with parallel or opposed spins. The first, coarse run had moments, which died in the relaxation.", "Band gap (r²SCAN+rVV10): none, so it is a metal. The density of states at the Fermi level, averaged over about 0.1 eV, is 0.64 per eV per atom.", "In r²SCAN+rVV10 it is a metal with spin–orbit coupling and without it. The coupling raises the density of states at the Fermi level by 0.01 per eV per atom, to 0.65.", "In r²SCAN+rVV10 the coupling lowers the formation energy by 0.003 eV per atom, to −0.867."]}, "run_times": {"this_calculation": ["r²SCAN+rVV10 single point, 8 runs (10 atoms): from 9 s (180 k-points, light settings) to 31 s (180 k-points, spin-polarised, light settings) on 4 vCPUs, summing to 2.2 min.", "r²SCAN+rVV10 single point, 5 runs (spin-polarised, light settings): from 12 s to 52 s (both of those: 20 atoms, 96 k-points) on 16 vCPUs, summing to 1.8 min.", "r²SCAN+rVV10 relaxation, 2 runs (10 atoms, 216 k-points, spin-polarised, 6 steps): 10 to 31 s each on 16 vCPUs.", "r²SCAN+rVV10 single point with band energies (10 atoms, 252 k-points, bands at 138 k-points): 7 s on 16 vCPUs (AMD EPYC).", "r²SCAN+rVV10 single point with density of states (10 atoms, 108 k-points, 864-point k-mesh for the density of states): 5 s on 16 vCPUs (AMD EPYC).", "r²SCAN+rVV10+SOC single point with density of states (10 atoms, 108 k-points, 864-point k-mesh for the density of states): 26 s on 16 vCPUs (AMD EPYC).", "Together these used 59 vCPU-minutes."]}}